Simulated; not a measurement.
{"series": "A surface atom desorbs with its end groups (the surface: Si(100)-(2×1), with one H on each dimer atom; the site: 1; the atom's end groups: X₂; the atom's bonds to the solid: 2; the earlier steps: 1 × HX; what leaves with it: X₂)", "what_changes": "the halogen X", "about": "These values are gathered from the members' own records, and the series may have further members that aren't given here. A pair of members is compared in the methods that have both. The methods disagree on it if two put it in opposite orders, each by more than any stated margin, and it's otherwise too close to tell if one is within that margin. Signs are counted likewise. A percentage is null where the mean size is within the margin. Agreement between methods doesn't show that they're right.", "quantities": [{"quantity": "the reaction energy, in eV", "methods_and_checks": [{"for": ["F"], "about": "Plane-wave PAW DFT on slabs in the DFT code, with no zero-point terms. A learned potential proposed the structures, r²SCAN+rVV10 converged them, and any other method is a single point on those. Against seven measured activation energies of eliminations from silanes, halodisilanes and germanes in the gas, r²SCAN+rVV10 with zero-point terms was off by 0.18 eV on average (8%), and missed our mark on the changes between like reactions (0.28 eV off, or about 100% of their mean size). On those molecules ωB97M-V (7%) and CCSD(T) (5%) met our marks. Taking SiF₂, SiCl₂, GeCl₂ or GeBr₂ out of a whole dimer on a perfect (100) terrace needed about twice the energy that their measured desorption temperatures imply (2.1 eV or 93% more, for an assumed prefactor of 10¹⁴ per second), which missed our mark, so a real face probably loses them by another route. RPBE has no dispersion term, so can put a state that dispersion binds, as it does a large adsorbed molecule, far too high. The methods' agreement is therefore also counted without it."}, {"for": ["Cl"], "about": "Plane-wave PAW DFT on slabs in the DFT code, with no zero-point terms. A learned potential proposed the structures, r²SCAN+rVV10 converged them, and any other method is a single point on those. Against seven measured activation energies of eliminations from silanes, halodisilanes and germanes in the gas, r²SCAN+rVV10 with zero-point terms was off by 0.18 eV on average (8%), and missed our mark on the changes between like reactions (0.28 eV off, or about 100% of their mean size). On those molecules ωB97M-V (7%) and CCSD(T) (5%) met our marks. Taking SiF₂, SiCl₂, GeCl₂ or GeBr₂ out of a whole dimer on a perfect (100) terrace needed about twice the energy that their measured desorption temperatures imply (2.1 eV or 93% more, for an assumed prefactor of 10¹⁴ per second), which missed our mark, so a real face probably loses them by another route. RPBE has no dispersion term, so can put a state that dispersion binds, as it does a large adsorbed molecule, far too high. The methods' agreement is therefore also counted without it. A value “on a cluster” is a hybrid's on the slab, corrected to the named method on a cluster that is cut from it, and so isn't independent of that hybrid's."}], "members": [{"member": "F", "note": "Its own record lists a doubt.", "r²SCAN+rVV10": 3.56, "HSE06-D3(BJ)": 3.59, "rev-vdW-DF2": 2.97, "RPBE": 2.39}, {"member": "Cl", "note": "Its own record lists a doubt.", "r²SCAN+rVV10": 3.5, "HSE06-D3(BJ)": 3.75, "rev-vdW-DF2": 2.99, "RPBE": 1.98, "ωB97M-V on a cluster": 3.55}], "agreement": {"margin": 0.03, "all methods but RPBE and ωB97M-V on a cluster": {"on_each_member's_sign": {"agree": 2, "disagree": 0}, "on_each_pair's_order": {"agree": 0, "disagree": 1}}, "all methods": {"on_each_member's_sign": {"agree": 2, "disagree": 0}, "on_each_pair's_order": {"agree": 0, "disagree": 1}}, "HSE06-D3(BJ) against r²SCAN+rVV10": {"on_each_member's_sign": {"agree": 2, "disagree": 0}, "on_each_pair's_order": {"agree": 0, "disagree": 1}, "mean_difference": 0.14, "mean_absolute_difference_as_percent_of_the_mean_size": 4.0, "mean_absolute_difference_in_changes_between_members_as_percent_of_their_mean_size": 366.7}, "rev-vdW-DF2 against r²SCAN+rVV10": {"on_each_member's_sign": {"agree": 2, "disagree": 0}, "on_each_pair's_order": {"agree": 0, "disagree": 0, "too_close_to_tell": 1}, "mean_difference": -0.55, "mean_absolute_difference_as_percent_of_the_mean_size": 15.6, "mean_absolute_difference_in_changes_between_members_as_percent_of_their_mean_size": 133.3}, "RPBE against r²SCAN+rVV10": {"on_each_member's_sign": {"agree": 2, "disagree": 0}, "on_each_pair's_order": {"agree": 1, "disagree": 0}, "mean_difference": -1.34, "mean_absolute_difference_as_percent_of_the_mean_size": 38.1, "mean_absolute_difference_in_changes_between_members_as_percent_of_their_mean_size": 583.3}}}]}